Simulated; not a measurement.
{"formula": "ScNi", "space_group": "Pm-3m", "property": "surface energy and work function", "of": {"face": "(1 1 0)", "termination": "ScNi, with ScNi at 2.22 Å beneath it as cut"}, "method": {"name": "r²SCAN on a slab", "program": "dft", "known_error": "In our r²SCAN tests, work functions were 0.2 eV too low on average and up to 0.7 (37 faces of 16 crystals), and five elements' mean surface energies within 21% of measurement; compounds' are untested."}, "notes": ["The slab has no spin, so any moment that Ni would take up at the face is left out.", "The surface stress is rough: in our test on one face of a metal, it went from 0.8 to 1.9 N/m with the mesh and the thickness.", "The cut breaks 28.6 Sc–Ni (2.72 Å), 14.3 Ni–Ni (3.15 Å) and 14.3 Sc–Sc (3.15 Å) bonds per nm², for the two new faces together.", "The slab is bare and stoichiometric. A learned potential (PET-OMat) chose its cut and starting positions, from which r²SCAN relaxed it. A reconstruction may have been missed, and no other thickness was tried."], "values": {"surface_energy_J_per_m2": 1.45, "work_function_eV": 3.58, "tensile_surface_stress_averaged_over_directions_N_per_m": 1.7, "outer_atoms_move_out_from_slab_middle_A": {"Ni": -0.27, "Sc": 0.04}}, "structure": {"cell": {"a": 3.146}, "sites": [["Sc", "1a", 0, 0, 0], ["Ni", "1b", 0.5, 0.5, 0.5]], "relaxed_in": "r²SCAN", "starting_structure": "a measured one from the Crystallography Open Database", "slab": {"atoms": 14, "thickness_A": 15.6, "surface_cell": {"a": 3.15, "b": 4.45, "gamma": 90.0}}}, "ground_state": {"method": "r²SCAN", "program": "dft", "energy_above_hull_meV_per_atom": 0, "magnetic_order": "none"}, "run_times": {"this_property": ["The learned potential PET-OMat, first guess at the structure, which DFT may not use (2 atoms): 9 s on 4 vCPUs (AMD EPYC).", "The learned potential PET-OMat, screening and relaxations of candidate slabs, 3 runs (at most 112 atoms): from 22 s (1 face) to 70 s (7 faces) on 16 vCPUs, summing to 2.0 min.", "r²SCAN relaxation in a fixed cell (14 atoms, 108 k-points, cell with vacuum, 5 steps): 35 s on 4 vCPUs (AMD EPYC 9R45).", "r²SCAN relaxation in a fixed cell, 2 runs (cell with vacuum): 14 s (10 atoms, 144 k-points, 5 steps) and 33 s (18 atoms, 81 k-points, 4 steps) on 16 vCPUs (AMD EPYC).", "r²SCAN relaxation in a fixed cell (36 atoms, 45 k-points, cell with vacuum, 5 steps): 4 s on one H100 GPU.", "r²SCAN single point, 7 runs: from 11 s (2 atoms, 6,804 k-points) to 2.2 min (36 atoms, 104 k-points, cell with vacuum) on 4 vCPUs, summing to 5.8 min.", "r²SCAN single point (18 atoms, 169 k-points, cell with vacuum): 18 s on 16 vCPUs (AMD EPYC).", "Together these used 75 vCPU-minutes and 4 s of an H100.", "These runs were for 4 cuts of its faces together."]}}